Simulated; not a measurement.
{"formula": "GdRu2Si2", "space_group": "I4/mmm", "property": "orbital make-up of the electronic states", "method": {"name": "r²SCAN, with Löwdin's projections of the states", "program": "our DFT code", "known_error": "In our tests on 61 crystals, our DFT code and VASP agreed within 0.05 eV on a centre and 1 point on a share nine times in ten, but another choice of orbitals often changes a share by 10 to 60% of itself, and typically moves a centre by 0.1 eV, or by 0.3 for an early metal's d and 0.7 for a metal's p."}, "notes": ["Our DFT code projects the states on free atoms' orbitals, made orthogonal by Löwdin's method, and our own script averages over energy, so counts and shares are approximate.", "A shell's centre is the mean energy of the middle 80% of its filled states, over all its element's atoms, and its marks are the means around their 10% and 90% points. Its count includes its share of the bonds, so a formally empty shell has one too.", "r²SCAN puts Gd's filled 4f states about 3 eV too high, and its empty ones too low.", "Energies are from the Fermi level, and states are counted down to −12 eV, or −17 for Gd 5d and Si 3p. A shell may have gaps between its marks, so its centre is a mean and needn't be a level. Weight in a distant band can pull a mark far out, and the centre too.", "Densities of states are of both spins, and are converged to about 5%, except beside narrow peaks and in dips. Those at the Fermi level are averaged over about 0.1 eV, so beside a steep edge they take in its tail.", "The rest of the states lies in shells that aren't named, such as most elements' outer s, or in no orbital, as between the atoms. Most metals' empty p shells aren't projected on, so their neighbours' counts and shares take in part of that weight.", "The d shell of Gd is wide enough to take in part of the neighbours' states, so its weight in the filled states and at the Fermi level can be too high.", "These states are calculated without spin–orbit coupling, which would split Gd 4f.", "The remaining notes are on the crystal's structure and ground state.", "r²SCAN can choose the wrong magnetic order in a metal."], "caution": "The crystal's structure or ground state is in some doubt; see the notes after the results.", "values": {"filled_shells": {"Gd 5d": {"electrons_per_atom": 2.0, "centre_eV": -2.81, "lower_mark_eV": -7.6, "upper_mark_eV": -0.3}, "Gd 4f": {"electrons_per_atom": 7.1, "centre_eV": -5.13, "lower_mark_eV": -5.2, "upper_mark_eV": -5.0}, "Ru 4d": {"electrons_per_atom": 7.5, "centre_eV": -2.47, "lower_mark_eV": -5.0, "upper_mark_eV": -0.8}, "Si 3p": {"electrons_per_atom": 2.7, "centre_eV": -3.51, "lower_mark_eV": -5.8, "upper_mark_eV": -1.2}}, "states_at_the_fermi_level_per_eV_per_atom": 0.46, "mean_states_per_eV_per_atom_in_ranges_from_the_fermi_level": {"−1.5 to 0 eV": 0.8, "−0.3 to 0 eV": 0.52, "0 to 0.3 eV": 0.38, "0 to 1.5 eV": 0.35}, "shares_at_the_fermi_level_percent": {"Ru 4d": 45, "Gd 5d": 25, "Si 3p": 17, "Gd 4f": 1, "the rest": 12}, "states_at_the_fermi_level_per_eV_per_atom_of_its_element": {"Gd 5d": 0.58, "Gd 4f": 0.028, "Ru 4d": 0.52, "Si 3p": 0.19}}, "structure": {"cell": {"a": 4.173, "c": 9.607}, "sites": [["Gd", "2a", 0, 0, 0], ["Ru", "4d", 0, 0.5, 0.25], ["Si", "4e", 0, 0, 0.3663]], "relaxed_in": "r²SCAN", "starting_structure": "a calculated one from the Materials Project"}, "ground_state": {"method": "r²SCAN", "program": "our DFT code", "energy_above_hull_meV_per_atom": 0, "magnetic_order": "ferromagnetic", "kind_of_order_is_decided_in_this_method": false}, "notes_on_the_results": {"notes": ["Within 1.5 eV of the Fermi level the density of states, per eV and atom and averaged over about 0.1 eV, is highest (1.19) at the lower end of that range. Within 1.5 eV of the Fermi level it is lowest (0.31) at +0.75 eV.", "The remaining notes are on the crystal's structure and ground state.", "The magnetic order is undecided, since the lowest states are too close to rank with confidence."]}, "run_times": {"this_property": ["Our DFT code, r²SCAN single point with density of states (5 atoms, 9×9×9 k-mesh, 17×17×17 k-mesh for the density of states, spin-polarised): 20 s on 16 vCPUs (AMD EPYC)."]}}